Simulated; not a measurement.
{"formula": "CaPd6Sb4", "space_group": "P-6m2", "property": "relaxed structure and formation energy", "method": {"name": "r²SCAN", "program": "dft", "known_error": "On compounds other than oxides and halides in our tests, it missed measured formation enthalpies by 0.06 eV per atom and volumes by 1.6% on average. Its competing phases and elements may have used any of our builds. Put on one zero, their energies agreed within 0.13 meV per atom in nine of ten, but about one magnetic run in fifty ended in another state."}, "notes": ["A learned potential took the relaxation's first steps, and DFT finished it. No distortion of lower symmetry was looked for, except any that an order of spins or orbitals brings, so the crystal may be unstable against one.", "The values with spin–orbit coupling rest on a further run, with no atom moved. All the others leave it out.", "The hull is built from a list of measured and predicted phases of these elements, in the same method. Most of those were relaxed by a learned potential and then loosely by DFT, which in a few left the potential's cell as it was.", "In our tests the cohesive energies of 22 transition metals missed by 0.4 eV per atom on average, and a compound carries its elements' errors in proportion.", "The states at the Fermi level are averaged over about 0.1 eV.", "A label such as Pd1 counts that element's sites, in the structure's order.", "The formation energy is relative to fcc Ca, fcc Pd (ferromagnetic in r²SCAN, unlike the real metal; the moments lower that metal by about 10 meV per Pd atom) and rhombohedral Sb.", "Our list of phases has no other structure of this formula, so none was compared."], "values": {"formation_energy_eV_per_atom": -0.57, "energy_above_hull_meV_per_atom": 36, "cohesive_energy_eV_per_atom": 3.92, "band_gap_eV": 0.0, "states_at_fermi_level_per_eV_per_atom": 0.38, "unenhanced_sommerfeld_coefficient_mJ_per_K2_per_mol_of_atoms": 0.9, "density_g_per_cm3": 8.99, "volume_Å3_per_atom": 19.56, "magnetic_order": "none", "formation_energy_with_spin_orbit_eV_per_atom": -0.563, "band_gap_with_spin_orbit_eV": 0.0, "states_at_fermi_level_with_spin_orbit_per_eV_per_atom": 0.39, "dimensions_of_bonding": 3, "is_polar": false, "nearest_neighbours_Å": {"Pd–Sb": 2.61, "Ca–Sb": 3.25}, "neighbours": {"Ca": "6 Sb at 3.25 Å and 6 Pd at 3.42 Å", "Pd1": "5 Sb (1 at 2.76 and 4 at 2.78 Å) and 6 Pd (2 at 2.94 and 4 at 3.19 Å)", "Pd2": "4 Sb (2 at 2.61 and 2 at 2.72 Å), 6 Pd (2 at 3.01 and 4 at 3.19 Å) and 2 Ca at 3.42 Å", "Sb1": "9 Pd (6 at 2.72 and 3 at 2.76 Å) [tricapped trigonal prism]", "Sb2": "6 Pd (2 at 2.61 and 4 at 2.78 Å) and 2 Ca at 3.25 Å"}, "shortest_distances_of_other_pairs_Å": {"Sb–Sb": 3.39}, "lowest_mixture_of_other_formulas": [{"formula": "CaPd3Sb2", "space_group": "C2/m", "share_of_atoms": 0.545, "formation_energy_eV_per_atom": -0.744, "structure_is_from": "Alexandria"}, {"formula": "Pd2Sb", "space_group": "Cmc2_1", "share_of_atoms": 0.273, "formation_energy_eV_per_atom": -0.446, "structure_is_from": "the Materials Project"}, {"formula": "PdSb", "space_group": "P6_3/mmc", "share_of_atoms": 0.182, "formation_energy_eV_per_atom": -0.429, "structure_is_from": "the Materials Project"}], "energy_above_that_mixture_meV_per_atom": 36}, "structure": {"cell": {"a": 7.715, "c": 4.175}, "sites": [["Ca", "1a", 0, 0, 0], ["Pd", "3j", 0.5396, 0.4604, 0], ["Pd", "3k", 0.2032, 0.7968, 0.5], ["Sb", "1c", "1/3", "2/3", 0], ["Sb", "3k", 0.8131, 0.1869, 0.5]], "relaxed_in": "r²SCAN", "before_relaxation": {"source": "a calculated one from the Alexandria database", "space_group": "P-6m2", "cell": {"a": 7.774, "c": 4.19}, "sites": [["Ca", "1a", 0, 0, 0], ["Pd", "3j", 0.5385, 0.4615, 0], ["Pd", "3k", 0.2022, 0.7978, 0.5], ["Sb", "1c", "1/3", "2/3", 0], ["Sb", "3k", 0.8127, 0.1873, 0.5]]}}, "notes_on_the_results": {"notes": ["The relaxed crystal is itself among the listed phases, one from Alexandria.", "No lower state came from starting with parallel spins."]}, "run_times": {"relaxation_and_ground_state": ["The learned potential PET-MAD, first guess at the structure, which DFT may not use (11 atoms): 9 s on 4 vCPUs (Intel Xeon).", "r²SCAN single point, 5 runs (11 atoms): from 15 s (225 k-points, light settings) to 33 s (588 k-points) on 4 vCPUs (AMD EPYC), summing to 1.9 min.", "r²SCAN relaxation (11 atoms, 225 k-points, 4 steps): 10 s on 16 vCPUs (AMD EPYC).", "r²SCAN single point with band energies (11 atoms, 250 k-points, bands at 120 k-points): 19 s on 16 vCPUs (AMD EPYC).", "r²SCAN single point with density of states (11 atoms, 112 k-points, 896-point k-mesh for the density of states): 29 s on 4 vCPUs (AMD EPYC).", "r²SCAN+SOC single point with density of states (11 atoms, 112 k-points, 896-point k-mesh for the density of states): 42 s on 16 vCPUs (AMD EPYC).", "Together these used 29 vCPU-minutes."]}}